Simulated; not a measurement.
{"formula": "KAmHfZrO6", "space_group": "Cm", "property": "refractive index and optical absorption", "method": {"name": "r²SCAN by independent particles, moved to HSE06's gap, without excitons, local fields, phonons or spin–orbit coupling", "program": "dft", "known_error": "We have no test on magnets, and in our tests on 54 other crystals with direct gaps over 1.2 eV, it missed the refractive index measured below the gap by 3% on average."}, "notes": ["Spin–orbit coupling, which is left out, splits a partly filled f shell, and may change the gap and this spectrum markedly.", "The onsets share the error of HSE06's gap. We have no test on such magnets, and in our tests on four magnetic dioxides of actinides HSE06 missed the measured gap by 0.3 eV on average.", "Coordinates of k are in the reciprocal axes of the conventional cell.", "The remaining notes are on the crystal's structure and ground state.", "Nearly all the compounds of Am from which the hull is built are copies of like elements' compounds, so a missing competing phase is likelier than usual.", "A partly filled 5f shell has several states in r²SCAN, and a calculation can end in one that is up to 0.1 eV per atom above the lowest, with another gap and another ranking of the magnetic orders. An order of the 5f electrons can distort a crystal far more here than it really does: in our tests it strained a cubic one by 3.5%. In our tests against measurement, r²SCAN bound trivalent americium too weakly, by about 0.8 eV for each Am atom, and tetravalent by 0.4. So it can make americium divalent where it really isn't.", "The ground state's moments on americium are the spins alone, without the orbital moments that spin–orbit coupling brings. In trivalent americium, the usual kind, the orbital moment cancels the spin, so americium may really have no moment.", "r²SCAN puts the filled 5f levels of americium too high and the empty ones too low, so the real gap may be much wider than r²SCAN's, as it was by 1.5 to 2 eV in our tests of three dioxides.", "The ground state's two gaps alone don't show whether spin–orbit coupling has inverted the bands.", "With spin–orbit coupling a gap in r²SCAN is usually too narrow, unless the bands are inverted, so it needn't be nearer the real one than the gap without.", "r²SCAN can choose the wrong magnetic order, or give one to a crystal that really has none."], "caution": "Some of these results are doubtful; see the notes after them.", "structure": {"cell": {"a": 10.13, "b": 5.814, "c": 5.851, "beta": 125.19}, "sites": [["K", "2a", 0, 0, 0], ["Am", "2a", 0.4491, 0, 0.4261], ["Hf", "2a", 0.7539, 0, 0.2586], ["Zr", "2a", 0.2516, 0, 0.7474], ["O", "2a", 0.0128, 0, 0.4764], ["O", "2a", 0.5162, 0, 0.1061], ["O", "4b", 0.2519, 0.2422, 0.0164], ["O", "4b", 0.3046, 0.2338, 0.5406]], "relaxed_in": "r²SCAN", "starting_structure": "a guess, made by putting other elements into another crystal's structure, with its cell estimated from like compounds, by learned potentials and a fit to DFT's volumes"}, "values": {"refractive_index_at_long_wavelengths": 1.96, "electronic_permittivity": 3.83, "refractive_index_at_589_nm": 1.99, "refractive_index_at_589_nm_by_polarisation": {"at 62° from a": 1.97, "along b": 1.98, "at 27° from c": 2.03}, "birefringence_at_long_wavelengths": 0.053, "birefringence_at_589_nm": 0.057, "abbe_number": 32, "onset_of_direct_absorption_at_1_per_μm_eV": 3.26, "onset_above_band_gap_eV": 0.0, "onset_of_direct_absorption_at_10_per_μm_eV": 6.2, "direct_absorption_at_589_nm_per_μm": 0, "efficiency_of_an_ideal_solar_cell_0.5_μm_thick_by_direct_absorption_percent": 1.9}, "ground_state": {"method": "r²SCAN", "program": "dft", "energy_above_hull_meV_per_atom": 67, "magnetic_order": "ferromagnetic"}, "notes_on_the_results": {"notes": ["Every transition is moved up by 2.48 eV, which makes the least direct gap 3.26 eV, as in HSE06. That is also its band gap.", "The transition across r²SCAN's least direct gap, at a point near k = (0.96, 0.42, −0.5), is weak: its Kane energy 2|p|²/m is 0.01 eV, as a mean over polarisations. No transition at that point up to 3.0 eV higher has a mean Kane energy of 1 eV.", "The polarisations' onsets lie close together: their spread, from where one reaches 1 per μm to where all do, is 0.01 eV.", "Up to 10 eV, the mean ε₂, smoothed by 0.1 eV, has peaks of 0.68 at 3.4 eV, 0.47 at 4.9 eV and 0.50 at 5.3 eV.", "The shift exceeds the gap that it corrects, so the strength of the absorption near the edge is uncertain. Where that absorption is strong, the index is uncertain too, even at long wavelengths. In a magnet one shift for all transitions is crude, and those within an ion's own shell, which colour many such crystals, are missing. With Am, spin–orbit coupling could lower the edge by anything from almost nothing to about 1.2 eV, and no value from this spectrum is corrected for that. If p, d or f levels of Am form a band edge, spin–orbit coupling mixes them, which can brighten a weak or forbidden transition, though not one that parity forbids. r²SCAN misplaces the f levels of Am, so the transitions from or to them are unreliable.", "The remaining notes are on the crystal's structure and ground state.", "The crystal's relaxation began in space group F-43m with 10 atoms in the primitive cell, and didn't keep that symmetry."]}, "run_times": {"this_property": ["HSE06 single point with band energies, 2 runs (10 atoms, 48 k-points, bands at 6 k-points, spin-polarised): 2.8 to 3.0 min each on 16 vCPUs.", "PBEsol+U single point, 2 runs (10 atoms, 16 k-points, spin-polarised): 12 to 17 s each on 4 vCPUs (Intel Xeon).", "PBEsol+U search for the lowest filling of the orbitals (10 atoms, 16 k-points, spin-polarised, light settings): 42 s on 4 vCPUs (Intel Xeon).", "r²SCAN single point with independent-particle optics, 2 runs (10 atoms, 8×8×8 k-mesh, spin-polarised): 1.9 min (1 k-point for the optics, 36 empty bands) and 8.9 min (53 empty bands, k·p interpolation between the k-points) on 16 vCPUs (Intel Xeon).", "Together these used 4.5 vCPU-hours."]}}